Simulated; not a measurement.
{"formula": "Na2Ta4O11", "space_group": "R-3c", "property": "relaxed structure and ground state", "method": {"name": "PBEsol", "program": "VASP 6.6.1", "in_general": "The crystal is relaxed with density functional theory in VASP, a plane-wave PAW code, using PBEsol, a GGA functional, with spin. DFT starts from a learned potential's guess (PET-MAD or PET-OMat) where that lies near the starting structure, and from the starting structure too where the guess goes far. A few collinear magnetic orders are tried wherever a moment survives, and the relaxation keeps the starting symmetry unless such an order lowers it. All this is at 0 K, for perfectly ordered crystals, without zero-point energy, spin–orbit coupling, a Hubbard U or long-range dispersion forces. VASP gives the energies, forces and stresses, and our own optimiser moves the atoms and the cell, with the stress corrected for the finite cutoff."}, "structure": {"cell": {"a": 6.2, "c": 36.762}, "sites": [["Na", "12c", 0, 0, 0.1662], ["Ta", "6b", 0, 0, 0], ["Ta", "18e", 0.3655, 0, 0.25], ["O", "12c", 0, 0, 0.0944], ["O", "18e", 0.7501, 0, 0.25], ["O", "36f", 0.0306, 0.2768, 0.5307]], "relaxed_in": "PBEsol", "starting_structure": "a measured one from the Crystallography Open Database", "before_relaxation": {"space_group": "R-3c", "cell": {"a": 6.198, "c": 36.56}, "sites": [["Na", "12c", 0, 0, 0.1676], ["Ta", "6b", 0, 0, 0], ["Ta", "18e", 0.3661, 0, 0.25], ["O", "12c", 0, 0, 0.0939], ["O", "18e", 0.75, 0, 0.25], ["O", "36f", 0.0327, 0.2723, 0.5309]]}}, "values": {"volume_Å3_per_atom": 12.0, "density_g_per_cm3": 7.7, "formation_energy_eV_per_atom": -2.805, "band_gap_eV": 3.54, "least_direct_gap_eV": 3.64, "magnetic_order": "none"}, "measured": ["Measured at 293 K: a = 6.198 Å and c = 36.560 Å (Revue de Chimie Minerale 22, 817, 1985; COD 1518102). The relaxed volume is 0.6% larger. In the measured cell, the relaxed fractional coordinates put every atom within 0.06 Å of its measured place."], "notes_on_the_results": {"notes": ["Relaxed Na₂Ta₄O₁₁: space group R-3c, 34 atoms in the primitive cell, 12.00 Å³ per atom, 7.70 g/cm³", "Neighbours: Na has 7 O (3 at 2.46, 1 at 2.64 and 3 at 2.71 Å). Ta1 has 6 O at 1.98 Å [TaO₆ octahedron]. Ta2 has 7 O (6 at 1.96 to 2.02 and 1 at 2.38 Å) [TaO₇ pentagonal bipyramid]. O1 has 3 Ta at 2.02 Å and 1 Na at 2.64 Å. O2 has 3 Ta (2 at 2.01 and 1 at 2.38 Å, the nearest two 156° apart). O3 has 2 Ta at 1.96 and 1.98 Å (135° apart) and 2 Na at 2.46 and 2.71 Å. The shortest Ta–Ta distance is 3.42 Å, Na–Ta 3.58 Å and Na–Na 3.58 Å.", "Formation energy: −2.805 eV per atom, from bcc Na (space group Im-3m), bcc Ta (space group Im-3m) and O₂ molecules.", "Magnetism: no moments survive from a start with parallel spins.", "Band gap (PBEsol): 3.54 eV, indirect, from Γ to a point near k = (0, 0.42, 0.39). The least direct gap is 3.64 eV, at the zone-boundary point k = (0, 0.5, 1). Here k is in the reciprocal axes of the conventional cell."]}, "run_times": {"this_calculation": ["The learned potential PET-MAD, first guess at the structure, which DFT may not use (34 atoms): 15 s on 4 vCPUs (AMD EPYC).", "VASP, PBEsol single point, 2 runs (34 atoms): 74 s (16 k-points, spin-polarised, light settings) and 2.0 min (50 k-points) on 32 vCPUs (Intel Xeon).", "The learned potential PET-OMat, finite-difference Hessian to precondition DFT's relaxation (34 atoms): 10 s on 4 vCPUs (Intel Xeon).", "VASP, PBEsol relaxation (34 atoms, 16 k-points, 4 steps): 2.6 min on 32 vCPUs (Intel Xeon).", "VASP, PBEsol single point with band energies (34 atoms, 32 k-points, bands at 72 k-points): 6.3 min on 32 vCPUs (Intel Xeon).", "Together these used 6.5 vCPU-hours."]}}